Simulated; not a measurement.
{"material": "Pt(111) on LiYF₄(112) (scheelite structure)", "family": "metal films on oxides and halides", "design": {"metal": "Pt(111)", "substrate": "LiYF4(112)"}, "interface": "Pt(111) on LiYF₄(112) (scheelite structure)", "metal_structure": "fcc", "model": "A clean film on a clean face, at 0 K. It is strained to a common cell with at least six of its atoms to a layer, and never to a smaller one or a multiple of that, even where the two lattices match, so it usually meets the face at many different sites. The work of adhesion is the work to part them, or twice the metal's surface energy if that is less. The contact angle follows from it by the Young–Dupré equation.", "method": "r²SCAN+rVV10 with PAW at 450 eV, in the DFT code. The learned potential PET-MAD searched for the face's reconstruction and the film's placing, and DFT relaxed the lowest that it found, with the ceramic's lower half held and the film's outer layers rigid. There is no dipole correction. Each material's crystal and surface energy, and an insulator's band edges, were calculated once beforehand, and aren't among this design's timed runs.", "check_against_measurements": {"summary": "The work of adhesion was compared with published wetting, mostly read at second hand (Harding 1970, Ogino 1973, Li 1992, Gladkikh 2015, and others). Nearly all is of liquid drops, whose works were divided by 0.78, the median ratio of the liquids' measured tensions to the calculated surface energies. On 46 pairs, changes were 0.73 J/m² off, against 0.84 for predicting none, but changes of substrate alone were no better than predicting none, and Fe, Co and Ni on silica came out about 1 J/m² too low. So the least change is supported only for a change of metal. A single contact angle, fitted to all pairs, does better, at 0.60. Pairs that reacted in the laboratory were left out, though some are allowed here, such as Ti on MgO. The angle was not scored, and the height and the barrier are unchecked. Three pairs that were found later, on Y₂O₃ and BaTiO₃, were missed by 0.4 to 0.6 J/m², and leave those figures nearly as they are. Only 16 of the listed crystals were compared, so the rest are unchecked, as are films of Sb, Bi and compounds.", "properties": {"work of adhesion": {"bar": "missed, with an error in a change of 0.73 J/m² where at most 0.45 was allowed, and 73% of signs right where 80% were needed", "least_change_taken_as_resolved": "0.8 J/m²"}}, "failed": {"a work of adhesion's change between two substrates": "an error in a change of 0.68 J/m², against a bar of 0.45 and 0.60 for predicting no change"}}, "work_of_adhesion_J_per_m2": 0.49, "work_to_part_J_per_m2": 0.49, "work_to_part_before_sides_relax_J_per_m2": 0.56, "work_to_part_by_PET_MAD_J_per_m2": 0.26, "given_back_as_sides_relax_J_per_m2": {"film": 0.01, "ceramic": 0.06}, "contact_angle_degrees": 140, "metal_surface_energy_J_per_m2": 2.1, "ceramic_surface_energy_mean_of_both_faces_J_per_m2": 0.75, "first_layer_above_highest_ceramic_atom_angstrom": 2.27, "first_layer_to_nearest_ceramic_atom": {"Pt–F": {"least_angstrom": 2.39, "mean_angstrom": 3.01, "film_atoms": 14, "film_atoms_near_the_least": 4, "near_means_within_angstrom": 0.35}, "Pt–Li": {"least_angstrom": 3.43, "mean_angstrom": 3.95, "film_atoms": 14, "film_atoms_near_the_least": 6, "near_means_within_angstrom": 0.35}, "Pt–Y": {"least_angstrom": 3.43, "mean_angstrom": 4.01, "film_atoms": 14, "film_atoms_near_the_least": 3, "near_means_within_angstrom": 0.35}}, "in_the_top_angstrom_of_a_cell_of_the_bare_face": "4 F", "area_angstrom2": 93.8, "film_principal_strains": [0.016, -0.0113], "angle_as_laid_between_film_shortest_in_plane_bond_and_face_shortest_repeat_degrees": 10.6, "k_mesh": [4, 2, 1], "electron_barrier_with_HSE06_edges_eV": 5.24, "ceramic_HSE06_gap_on_its_mesh_eV": 10.41, "barrier_range_over_the_middle_atoms_eV": 0.65, "barrier_definition": "The bulk's HSE06 conduction edge, lined up on the electrostatic potential at the slab's middle atoms, less the slab's r²SCAN+rVV10 Fermi level. The range is the span of those atoms' line-ups. That span is between single sites of a thin, relaxed slab, and isn't the mean's error. In 173 test designs the innermost atoms alone moved the mean by at most about 0.25 eV.", "bulk_HSE06_and_r2SCAN_edges_seconds_on_16_CPUs": 134, "crystals": ["LiYF₄ is indexed in I41/a, with a = 5.135 Å, c = 10.692 Å, as DFT relaxed it. It started from the Crystallography Open Database's entry 2001129, which PET-MAD relaxed first."], "structure_relaxed_by_PET_MAD": {"cell_angstrom": [[-7.261, 0.0, 0.0], [0.0, -12.925, 0.0], [0.0, 0.0, 28.418]], "elements": ["F", "F", "F", "F", "F", "F", "F", "F", "Li", "Li", "Li", "Li", "Y", "Y", "Y", "Y", "F", "F", "F", "F", "F", "F", "F", "F", "F", "F", "F", "F", "F", "F", "F", "F", "Li", "Li", "Li", "Li", "Y", "Y", "Y", "Y", "F", "F", "F", "F", "F", "F", "F", "F", "F", "F", "F", "F", "F", "F", "F", "F", "Li", "Li", "Li", "Li", "Y", "Y", "Y", "Y", "F", "F", "F", "F", "F", "F", "F", "F", "Pt", "Pt", "Pt", "Pt", "Pt", "Pt", "Pt", "Pt", "Pt", "Pt", "Pt", "Pt", "Pt", "Pt", "Pt", "Pt", "Pt", "Pt", "Pt", "Pt", "Pt", "Pt", "Pt", "Pt", "Pt", "Pt", "Pt", "Pt", "Pt", "Pt", "Pt", "Pt", "Pt", "Pt", "Pt", "Pt", "Pt", "Pt", "Pt", "Pt", "Pt", "Pt", "Pt", "Pt", "Pt", "Pt", "Pt", "Pt", "Pt", "Pt", "Pt", "Pt", "Pt", "Pt", "Pt", "Pt"], "positions_angstrom": [[-1.198, -5.653, 5.5], [-1.198, -12.116, 5.5], [-5.635, -5.433, 5.938], [-5.635, -11.895, 5.938], [-3.721, -1.295, 5.834], [-3.721, -7.757, 5.834], [-7.106, -1.952, 6.214], [-7.106, -8.415, 6.214], [-5.363, -0.77, 6.499], [-5.363, -7.232, 6.499], [-3.734, -4.193, 6.659], [-3.734, -10.655, 6.659], [-1.832, -0.933, 6.69], [-1.832, -7.395, 6.69], [-7.234, -4.217, 6.705], [-7.234, -10.68, 6.705], [-2.033, -3.234, 6.669], [-2.033, -9.696, 6.669], [-5.236, -3.502, 7.533], [-5.236, -9.964, 7.533], [-3.098, -5.683, 7.56], [-3.098, -12.146, 7.56], [-0.351, -6.054, 7.892], [-0.351, -12.516, 7.892], [-5.026, -1.01, 8.483], [-5.026, -7.472, 8.483], [-2.23, -1.293, 8.842], [-2.23, -7.755, 8.842], [-0.229, -3.393, 8.804], [-0.229, -9.855, 8.804], [-3.422, -3.844, 9.544], [-3.422, -10.306, 9.544], [-1.815, -2.888, 9.684], [-1.815, -9.35, 9.684], [0.0, -6.119, 9.683], [0.0, -12.582, 9.683], [-5.446, -2.888, 9.684], [-5.446, -9.35, 9.684], [-3.631, -6.119, 9.683], [-3.631, -12.582, 9.683], [-5.654, -5.156, 9.799], [-5.654, -11.619, 9.802], [-1.601, -5.65, 10.605], [-1.597, -12.12, 10.606], [-6.865, -1.264, 10.515], [-6.841, -7.712, 10.532], [-4.069, -1.529, 10.9], [-4.037, -7.991, 10.872], [-1.49, -3.016, 11.524], [-1.434, -9.489, 11.515], [-5.964, -3.327, 11.821], [-5.93, -9.767, 11.823], [-3.87, -5.459, 11.861], [-3.867, -11.962, 11.867], [-7.061, -5.783, 12.714], [-7.032, -12.272, 12.73], [-5.382, -4.832, 12.808], [-5.306, -11.21, 12.824], [-3.666, -1.775, 12.829], [-3.653, -8.217, 12.757], [-1.878, -4.879, 12.729], [-1.868, -11.329, 12.722], [-7.241, -1.61, 12.654], [-7.212, -8.069, 12.677], [-2.015, -0.684, 13.048], [-1.999, -7.158, 13.027], [-5.316, -1.352, 13.592], [-5.267, -7.654, 13.473], [-3.438, -3.554, 13.555], [-3.451, -9.986, 13.419], [-0.564, -3.386, 13.839], [-0.49, -9.887, 13.828], [-8.297, -2.869, 16.122], [-12.922, -1.924, 16.077], [-10.343, -0.996, 16.1], [-8.79, -5.638, 16.04], [-6.188, -4.75, 16.109], [-10.875, -3.812, 16.039], [-9.306, -8.389, 16.113], [-6.725, -7.458, 16.082], [-11.381, -6.575, 16.084], [-9.807, -11.2, 16.076], [-7.222, -10.291, 16.109], [-11.879, -9.332, 16.104], [-7.743, -13.024, 16.04], [-12.394, -12.094, 16.091], [-9.689, -2.419, 18.384], [-7.1, -1.492, 18.385], [-11.775, -0.569, 18.418], [-10.239, -5.175, 18.365], [-7.638, -4.278, 18.413], [-12.3, -3.336, 18.362], [-10.746, -7.954, 18.414], [-8.153, -7.034, 18.392], [-12.82, -6.116, 18.412], [-11.269, -10.729, 18.4], [-8.686, -9.802, 18.408], [-6.08, -8.881, 18.387], [-9.182, -12.574, 18.391], [-6.604, -11.633, 18.376], [-11.201, -2.027, 20.652], [-8.608, -1.104, 20.652], [-6.014, -0.181, 20.652], [-11.72, -4.797, 20.652], [-9.126, -3.874, 20.652], [-6.533, -2.951, 20.652], [-12.238, -7.566, 20.652], [-9.645, -6.643, 20.652], [-7.052, -5.72, 20.652], [-12.757, -10.336, 20.652], [-10.164, -9.413, 20.652], [-7.57, -8.49, 20.652], [-10.682, -12.182, 20.652], [-8.089, -11.259, 20.652], [-8.089, -2.643, 22.918], [-12.757, -1.72, 22.918], [-10.164, -0.796, 22.918], [-8.608, -5.412, 22.918], [-6.014, -4.489, 22.918], [-10.682, -3.566, 22.918], [-9.126, -8.182, 22.918], [-6.533, -7.259, 22.918], [-11.201, -6.336, 22.918], [-9.645, -10.952, 22.918], [-7.052, -10.028, 22.918], [-11.72, -9.105, 22.918], [-7.57, -12.798, 22.918], [-12.238, -11.875, 22.918]]}, "structure_relaxed_by_DFT": {"cell_angstrom": [[-7.261, 0.0, 0.0], [0.0, -12.925, 0.0], [0.0, 0.0, 28.418]], "elements": ["F", "F", "F", "F", "F", "F", "F", "F", "Li", "Li", "Li", "Li", "Y", "Y", "Y", "Y", "F", "F", "F", "F", "F", "F", "F", "F", "F", "F", "F", "F", "F", "F", "F", "F", "Li", "Li", "Li", "Li", "Y", "Y", "Y", "Y", "F", "F", "F", "F", "F", "F", "F", "F", "F", "F", "F", "F", "F", "F", "F", "F", "Li", "Li", "Li", "Li", "Y", "Y", "Y", "Y", "F", "F", "F", "F", "F", "F", "F", "F", "Pt", "Pt", "Pt", "Pt", "Pt", "Pt", "Pt", "Pt", "Pt", "Pt", "Pt", "Pt", "Pt", "Pt", "Pt", "Pt", "Pt", "Pt", "Pt", "Pt", "Pt", "Pt", "Pt", "Pt", "Pt", "Pt", "Pt", "Pt", "Pt", "Pt", "Pt", "Pt", "Pt", "Pt", "Pt", "Pt", "Pt", "Pt", "Pt", "Pt", "Pt", "Pt", "Pt", "Pt", "Pt", "Pt", "Pt", "Pt", "Pt", "Pt", "Pt", "Pt", "Pt", "Pt", "Pt", "Pt"], "positions_angstrom": [[-1.198, -5.653, 5.5], [-1.198, -12.116, 5.5], [-5.635, -5.433, 5.938], [-5.635, -11.895, 5.938], [-3.721, -1.295, 5.834], [-3.721, -7.757, 5.834], [-7.106, -1.952, 6.214], [-7.106, -8.415, 6.214], [-5.363, -0.77, 6.499], [-5.363, -7.232, 6.499], [-3.734, -4.193, 6.659], [-3.734, -10.655, 6.659], [-1.832, -0.933, 6.69], [-1.832, -7.395, 6.69], [-7.234, -4.217, 6.705], [-7.234, -10.68, 6.705], [-2.033, -3.234, 6.669], [-2.033, -9.696, 6.669], [-5.236, -3.502, 7.533], [-5.236, -9.964, 7.533], [-3.098, -5.683, 7.56], [-3.098, -12.146, 7.56], [-0.351, -6.054, 7.892], [-0.351, -12.516, 7.892], [-5.026, -1.01, 8.483], [-5.026, -7.472, 8.483], [-2.23, -1.293, 8.842], [-2.23, -7.755, 8.842], [-0.229, -3.393, 8.804], [-0.229, -9.855, 8.804], [-3.422, -3.844, 9.544], [-3.422, -10.306, 9.544], [-1.815, -2.888, 9.684], [-1.815, -9.35, 9.684], [0.0, -6.119, 9.683], [0.0, -12.582, 9.683], [-5.446, -2.888, 9.684], [-5.446, -9.35, 9.684], [-3.631, -6.119, 9.683], [-3.631, -12.582, 9.683], [-5.655, -5.154, 9.802], [-5.654, -11.62, 9.802], [-1.604, -5.638, 10.583], [-1.605, -12.115, 10.587], [-6.865, -1.267, 10.494], [-6.842, -7.711, 10.52], [-4.067, -1.529, 10.891], [-4.027, -7.988, 10.854], [-1.477, -3.014, 11.495], [-1.4, -9.492, 11.485], [-5.97, -3.326, 11.815], [-5.914, -9.762, 11.81], [-3.866, -5.452, 11.851], [-3.873, -11.97, 11.866], [-7.084, -5.767, 12.674], [-7.033, -12.275, 12.643], [-5.407, -4.869, 12.739], [-5.377, -11.259, 12.754], [-3.679, -1.759, 12.796], [-3.655, -8.188, 12.743], [-1.88, -4.864, 12.716], [-1.869, -11.31, 12.706], [-7.254, -1.6, 12.628], [-7.216, -8.065, 12.66], [-2.013, -0.671, 13.008], [-1.998, -7.148, 12.978], [-5.338, -1.349, 13.555], [-5.274, -7.585, 13.37], [-3.411, -3.518, 13.517], [-3.395, -9.93, 13.35], [-0.61, -3.329, 13.82], [-0.418, -9.919, 13.776], [-8.14, -2.756, 16.127], [-12.796, -1.812, 16.071], [-10.212, -0.88, 16.1], [-8.664, -5.538, 16.056], [-6.058, -4.631, 16.114], [-10.738, -3.696, 16.048], [-9.187, -8.268, 16.117], [-6.599, -7.358, 16.083], [-11.26, -6.456, 16.077], [-9.695, -11.084, 16.08], [-7.101, -10.146, 16.117], [-11.755, -9.219, 16.103], [-7.619, -12.902, 16.056], [-12.278, -11.971, 16.087], [-9.709, -2.42, 18.352], [-7.111, -1.492, 18.357], [-11.781, -0.568, 18.37], [-10.229, -5.176, 18.347], [-7.634, -4.276, 18.373], [-12.3, -3.331, 18.344], [-10.751, -7.949, 18.376], [-8.149, -7.028, 18.372], [-12.812, -6.116, 18.374], [-11.261, -10.726, 18.372], [-8.682, -9.8, 18.368], [-6.081, -8.881, 18.363], [-9.179, -12.57, 18.369], [-6.595, -11.644, 18.355], [-11.267, -2.088, 20.599], [-8.674, -1.165, 20.599], [-6.08, -0.242, 20.599], [-11.786, -4.858, 20.599], [-9.192, -3.934, 20.599], [-6.599, -3.011, 20.599], [-12.304, -7.627, 20.599], [-9.711, -6.704, 20.599], [-7.118, -5.781, 20.599], [-12.823, -10.397, 20.599], [-10.23, -9.474, 20.599], [-7.636, -8.55, 20.599], [-10.748, -12.243, 20.599], [-8.155, -11.32, 20.599], [-8.155, -2.703, 22.865], [-12.823, -1.78, 22.865], [-10.23, -0.857, 22.865], [-8.674, -5.473, 22.865], [-6.08, -4.55, 22.865], [-10.748, -3.627, 22.865], [-9.192, -8.243, 22.865], [-6.599, -7.319, 22.865], [-11.267, -6.396, 22.865], [-9.711, -11.012, 22.865], [-7.118, -10.089, 22.865], [-11.786, -9.166, 22.865], [-7.636, -12.858, 22.865], [-12.304, -11.935, 22.865]]}, "run_times": ["search of a film's placings with PET-MAD (128 atoms): 80 s on 16 vCPUs (Intel Xeon).", "r²SCAN+rVV10 relaxation of a slab, 5 runs (56 to 128 atoms): 48 to 267 s each on 16 vCPUs (AMD EPYC, Intel Xeon).", "r²SCAN+rVV10 levels of a slab (128 atoms): 113 s on 16 vCPUs (AMD EPYC)."]}